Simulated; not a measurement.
{"formula": "TiGa3", "space_group": "Pm-3m", "property": "plasma frequency and Fermi velocity", "method": {"name": "r²SCAN", "program": "The DFT code and BoltzTraP2 26.3.1", "known_error": "In our tests on 28 metals, its plasma frequencies missed the measured ones by 13% in the median and were mostly too high, most of all in the magnets Fe and FeSn, at 1.7 and 2.6 times the measured."}, "notes": ["BoltzTraP2 interpolated the bands from 728 irreducible k-points. The sums over the Fermi surface are at 300 K, without spin–orbit coupling. The plasma frequency is Drude's, unscreened. All electrons are taken to have one mean free path λ, which isn't calculated. Correlations that make electrons heavier are left out."], "structure": {"cell": {"a": 3.951}, "sites": [["Ti", "1a", 0, 0, 0], ["Ga", "3c", 0, 0.5, 0.5]], "relaxed_in": "r²SCAN", "starting_structure": "a calculated one from the Alexandria database"}, "values": {"plasma_frequency_eV": 6.8, "rms_fermi_velocity_1e5_m_per_s": 7.37, "resistivity_times_mean_free_path_1e-16_ohm_m2": 8.45}, "ground_state": {"method": "r²SCAN", "program": "dft", "energy_above_hull_meV_per_atom": 72, "magnetic_order": "none"}, "notes_on_the_results": {"notes": ["On their own k-mesh, these sums have 0.50 states per eV and atom at the Fermi level.", "The remaining notes are on the crystal's structure and ground state.", "The crystal lies 72 meV per atom above another structure of this formula, a measured one (COD 1533859) in space group I4/mmm."]}, "run_times": {"this_property": ["r²SCAN single point with band energies, 7 runs (4 atoms, 686 k-points): from 6 s (bands at 60 k-points) to 26 s (bands at 320 k-points) on 4 vCPUs (Intel Xeon), summing to 1.8 min.", "BoltzTraP2, band interpolation and Boltzmann transport, 4 runs (4 atoms, 4 bands): from 7 s (60 irreducible k-points) to 17 s (728 irreducible k-points) on 4 vCPUs (AMD EPYC), summing to 40 s.", "Together these used 10 vCPU-minutes."]}}